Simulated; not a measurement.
{"formula": "YMgPt6", "space_group": "P4/mmm", "property": "relaxed structure and formation energy", "method": {"name": "r²SCAN", "program": "our DFT code", "known_error": "On alloys and other crystals with few anions or none in our tests, it missed measured formation enthalpies by 0.05 eV per atom and volumes by 1.5% on average. Its competing phases and elements may have used any of our builds. Put on one zero, their energies agreed within 0.13 meV per atom in nine of ten, but about one magnetic run in fifty ended in another state."}, "notes": ["A learned potential took the relaxation's first steps, and DFT finished it. No distortion of lower symmetry was looked for, except any that an order of spins or orbitals brings, so the crystal may be unstable against one.", "The values with spin–orbit coupling rest on a further run, with no atom moved. All the others leave it out. In our tests on six compounds, our DFT code and VASP differed by 0.01 eV per atom on average in the coupling's effect on the formation energy.", "The hull is built from a list of measured and predicted phases of these elements, in the same method. Most of those were relaxed by a learned potential and then loosely by DFT, which in a few left the potential's cell as it was.", "In our tests the cohesive energies of 22 transition metals missed by 0.4 eV per atom on average, and a compound carries its elements' errors in proportion.", "The states at the Fermi level are averaged over about 0.1 eV.", "A label such as Pt1 counts that element's sites, in the structure's order.", "The formation energy is relative to hcp Y (ferromagnetic in r²SCAN, unlike the real metal; the moments lower that metal by about 40 meV per Y atom), hcp Mg and fcc Pt.", "Our list of phases has no other structure of this formula, so none was compared."], "values": {"formation_energy_eV_per_atom": -0.833, "energy_above_hull_meV_per_atom": 8, "cohesive_energy_eV_per_atom": 5.82, "band_gap_eV": 0.0, "states_at_fermi_level_per_eV_per_atom": 0.85, "unenhanced_sommerfeld_coefficient_mJ_per_K2_per_mol_of_atoms": 2.0, "density_g_per_cm3": 16.46, "volume_Å3_per_atom": 16.18, "magnetic_order": "none", "formation_energy_with_spin_orbit_eV_per_atom": -0.795, "band_gap_with_spin_orbit_eV": 0.0, "states_at_fermi_level_with_spin_orbit_per_eV_per_atom": 0.8, "dimensions_of_bonding": 3, "is_polar": false, "nearest_neighbours_Å": {"Mg–Pt": 2.76, "Pt–Pt": 2.76, "Y–Pt": 2.85}, "neighbours": {"Y": "12 Pt (4 at 2.85 and 8 at 2.91 Å) [cuboctahedron]", "Mg": "12 Pt (8 at 2.76 and 4 at 2.85 Å) [cuboctahedron]", "Pt1": "4 Y at 2.85 Å and 8 Pt at 2.91 Å [cuboctahedron]", "Pt2": "8 Pt at 2.76 Å and 4 Mg at 2.85 Å [cuboctahedron]", "Pt3": "2 Mg at 2.76 Å, 8 Pt (2 at 2.76, 4 at 2.85 and 2 at 2.91 Å) and 2 Y at 2.91 Å [cuboctahedron]"}, "shortest_distances_of_other_pairs_Å": {"Y–Mg": 3.99}, "lowest_mixture_of_other_formulas": [{"formula": "MgPt3", "space_group": "Pm-3m", "share_of_atoms": 0.5, "formation_energy_eV_per_atom": -0.625, "structure_is_from": "the Materials Project"}, {"formula": "YPt3", "space_group": "Pm-3m", "share_of_atoms": 0.5, "formation_energy_eV_per_atom": -1.057, "structure_is_from": "the Materials Project"}], "energy_above_that_mixture_meV_per_atom": 8}, "structure": {"cell": {"a": 4.027, "c": 7.983}, "sites": [["Y", "1a", 0, 0, 0], ["Mg", "1b", 0, 0, 0.5], ["Pt", "1c", 0.5, 0.5, 0], ["Pt", "1d", 0.5, 0.5, 0.5], ["Pt", "4i", 0, 0.5, 0.2627]], "relaxed_in": "r²SCAN", "before_relaxation": {"source": "a calculated one from the Alexandria database", "space_group": "P4/mmm", "cell": {"a": 4.06, "c": 8.039}, "sites": [["Y", "1a", 0, 0, 0], ["Mg", "1b", 0, 0, 0.5], ["Pt", "1c", 0.5, 0.5, 0], ["Pt", "1d", 0.5, 0.5, 0.5], ["Pt", "4i", 0, 0.5, 0.2628]]}}, "notes_on_the_results": {"notes": ["The relaxed crystal is itself among the listed phases, one from Alexandria.", "No lower state came from starting with parallel or opposed spins."]}, "run_times": {"relaxation_and_ground_state": ["The learned potential PET-MAD, first guess at the structure, which DFT may not use (8 atoms): 16 s on 4 vCPUs (AMD EPYC).", "Our DFT code, r²SCAN single point, 16 runs: from 6 s (8 atoms, 216 k-points, light settings) to 28 s (16 atoms, 144 k-points, spin-polarised, light settings) on 4 vCPUs, summing to 3.1 min.", "Our DFT code, r²SCAN single point (16 atoms, 108 k-points, spin-polarised, light settings): 14 s on 16 vCPUs (AMD EPYC).", "Our DFT code, r²SCAN relaxation (8 atoms, 294 k-points, 5 steps): 17 s on 4 vCPUs (Intel Xeon).", "Our DFT code, r²SCAN single point with band energies (8 atoms, 384 k-points, bands at 160 k-points): 17 s on 4 vCPUs (AMD EPYC).", "Our DFT code, r²SCAN single point with density of states (8 atoms, 144 k-points, 1,152-point k-mesh for the density of states): 21 s on 4 vCPUs (AMD EPYC).", "Our DFT code, r²SCAN+SOC single point with density of states (8 atoms, 144 k-points, 1,152-point k-mesh for the density of states): 18 s on 16 vCPUs (AMD EPYC).", "Together these used 26 vCPU-minutes."]}}